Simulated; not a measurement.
{"formula": "Y4CTeSe2", "space_group": "P2/m", "property": "orbital make-up of the electronic states", "method": {"name": "r²SCAN, with Löwdin's projections of the states", "program": "our DFT code", "known_error": "In our tests on 61 crystals, our DFT code and VASP agreed within 0.05 eV on a centre and 1 point on a share nine times in ten, but another choice of orbitals often changes a share by 10 to 60% of itself, and typically moves a centre by 0.1 eV, or by 0.3 for an early metal's d and 0.7 for a metal's p."}, "notes": ["Our DFT code projects the states on free atoms' orbitals, made orthogonal by Löwdin's method, and our own script averages over energy, so counts and shares are approximate.", "A shell's centre is the mean energy of the middle 80% of its filled states, over all its element's atoms, and its marks are the means around their 10% and 90% points. Its count includes its share of the bonds, so a formally empty shell has one too.", "Energies are from the Fermi level, and states are counted down to −17 eV. A shell may have gaps between its marks, so its centre is a mean and needn't be a level. Weight in a distant band can pull a mark far out, and the centre too.", "Densities of states are of both spins, and are converged to about 5%, except beside narrow peaks and in dips. Those at the Fermi level are averaged over about 0.1 eV, so beside a steep edge they take in its tail.", "The rest of the states lies in shells that aren't named, such as most elements' outer s, or in no orbital, as between the atoms. Most metals' empty p shells aren't projected on, so their neighbours' counts and shares take in part of that weight.", "The d shell of Y is wide enough to take in part of the neighbours' states, so its weight in the filled states and at the Fermi level can be too high.", "These states are calculated without spin–orbit coupling, which would split Se 4p and Te 5p."], "values": {"filled_shells": {"Y 4d": {"electrons_per_atom": 2.0, "centre_eV": null, "lower_mark_eV": null, "upper_mark_eV": -0.4}, "C 2p": {"electrons_per_atom": 3.4, "centre_eV": -2.24, "lower_mark_eV": -2.9, "upper_mark_eV": -1.9}, "Te 5s": {"electrons_per_atom": 1.6, "centre_eV": -12.69, "lower_mark_eV": -12.9, "upper_mark_eV": -12.3}, "Te 5p": {"electrons_per_atom": 4.5, "centre_eV": -4.3, "lower_mark_eV": -5.6, "upper_mark_eV": -2.8}, "Se 4p": {"electrons_per_atom": 4.7, "centre_eV": -4.28, "lower_mark_eV": -5.8, "upper_mark_eV": -2.6}}, "states_at_the_fermi_level_per_eV_per_atom": 0.33, "mean_states_per_eV_per_atom_in_ranges_from_the_fermi_level": {"−1.5 to 0 eV": 0.17, "−0.3 to 0 eV": 0.37, "0 to 0.3 eV": 0.25, "0 to 1.5 eV": 0.42}, "shares_at_the_fermi_level_percent": {"Y 4d": 84, "Se 4p": 5, "Te 5p": 3, "C 2p": 3, "the rest": 5}, "states_at_the_fermi_level_per_eV_per_atom_of_its_element": {"Y 4d": 0.55, "C 2p": 0.071, "Te 5s": 0.004, "Te 5p": 0.078, "Se 4p": 0.067}}, "structure": {"cell": {"a": 6.978, "b": 3.975, "c": 7.241, "beta": 109.28}, "sites": [["Y", "2m", 0.2302, 0, 0.7971], ["Y", "2n", 0.2158, 0.5, 0.2061], ["C", "1a", 0, 0, 0], ["Te", "1f", 0, 0.5, 0.5], ["Se", "1e", 0.5, 0.5, 0], ["Se", "1g", 0.5, 0, 0.5]], "relaxed_in": "r²SCAN", "starting_structure": "a calculated one from the Alexandria database"}, "ground_state": {"method": "r²SCAN", "program": "our DFT code", "energy_above_hull_meV_per_atom": 90, "magnetic_order": "none"}, "notes_on_the_results": {"notes": ["Part of Y 4d lies far down, among the s bands, which pull its lower mark down to −9.6 eV, and can pull its centre too, which comes out at −3.39 eV, so neither is given as a value.", "Within 1.5 eV of the Fermi level the density of states, per eV and atom and averaged over about 0.1 eV, is highest (0.78) at the upper end of that range. Within 1.5 eV of the Fermi level it is lowest (0.009) at −1.35 eV."]}, "run_times": {"this_property": ["Our DFT code, r²SCAN single point with density of states (8 atoms, 270 k-points, 1,700-point k-mesh for the density of states): 34 s on 16 vCPUs (AMD EPYC)."]}}